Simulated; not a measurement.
{"formula": "Sr6Y2Al4O15", "space_group": "C2", "property": "relaxed structure and formation energy", "method": {"name": "r²SCAN", "program": "dft", "known_error": "On oxides and halides in our tests, it missed measured formation enthalpies by 0.07 eV per atom and volumes by 1% on average. Its competing phases and elements may have used any of our builds. Put on one zero, their energies agreed within 0.13 meV per atom in nine of ten, but about one magnetic run in fifty ended in another state."}, "notes": ["A learned potential took the relaxation's first steps, and DFT finished it. No distortion of lower symmetry was looked for, except any that an order of spins or orbitals brings, so the crystal may be unstable against one.", "The hull is built from a list of measured and predicted phases of these elements, in the same method. Most of those were relaxed by a learned potential and then loosely by DFT, which in a few left the potential's cell as it was.", "In our tests the cohesive energies of 22 transition metals missed by 0.4 eV per atom on average, and a compound carries its elements' errors in proportion.", "A label such as Sr1 counts that element's sites, in the structure's order.", "The formation energy is relative to fcc Sr (ferromagnetic in r²SCAN, unlike the real metal; the moments lower that metal by about 8 meV per Sr atom), hcp Y (ferromagnetic in r²SCAN, unlike the real metal; the moments lower that metal by about 40 meV per Y atom), fcc Al and O₂ molecules.", "Our list of phases has no other structure of this formula, so none was compared.", "The gap in r²SCAN is typically 20 to 30% too narrow, by our tests."], "structure": {"cell": {"a": 17.579, "b": 5.732, "c": 7.698, "beta": 90.75}, "sites": [["Sr", "2a", 0, 0, 0], ["Sr", "2b", 0, 0.9354, 0.5], ["Sr", "4c", 0.1591, 0.5645, 0.9672], ["Sr", "4c", 0.1733, 0.5452, 0.5043], ["Y", "4c", 0.157, 0.0405, 0.2463], ["Al", "4c", 0.013, 0.5006, 0.2267], ["Al", "4c", 0.1907, 0.0522, 0.7561], ["O", "2a", 0, 0.5041, 0], ["O", "4c", 0.0432, 0.216, 0.272], ["O", "4c", 0.0706, 0.6139, 0.6918], ["O", "4c", 0.0883, 0.7041, 0.2589], ["O", "4c", 0.1371, 0.0327, 0.9482], ["O", "4c", 0.1591, 0.0401, 0.5372], ["O", "4c", 0.2399, 0.3199, 0.7668], ["O", "4c", 0.2394, 0.3292, 0.227]], "relaxed_in": "r²SCAN", "before_relaxation": {"source": "a calculated one from the Materials Project", "space_group": "C2", "cell": {"a": 17.771, "b": 5.799, "c": 7.774, "beta": 90.64}, "sites": [["Sr", "2a", 0, 0, 0], ["Sr", "2b", 0, 0.9309, 0.5], ["Sr", "4c", 0.1591, 0.5581, 0.9655], ["Sr", "4c", 0.1723, 0.5411, 0.5043], ["Y", "4c", 0.1574, 0.0333, 0.2468], ["Al", "4c", 0.0135, 0.4944, 0.2264], ["Al", "4c", 0.1906, 0.0445, 0.7554], ["O", "2a", 0, 0.4938, 0], ["O", "4c", 0.0435, 0.2097, 0.2728], ["O", "4c", 0.0698, 0.6081, 0.6913], ["O", "4c", 0.0891, 0.6964, 0.2568], ["O", "4c", 0.1373, 0.0257, 0.9483], ["O", "4c", 0.1581, 0.0311, 0.5374], ["O", "4c", 0.2396, 0.3123, 0.7643], ["O", "4c", 0.24, 0.3203, 0.2278]]}}, "values": {"formation_energy_eV_per_atom": -3.345, "energy_above_hull_meV_per_atom": 0, "cohesive_energy_eV_per_atom": 6.16, "band_gap_eV": 4.82, "gap_is_direct": false, "least_direct_gap_eV": 4.89, "density_g_per_cm3": 4.5, "volume_Å3_per_atom": 14.36, "magnetic_order": "none", "dimensions_of_bonding": 3, "is_polar": true, "nearest_neighbours_Å": {"Al–O": 1.73, "Y–O": 2.21, "Sr–O": 2.36}, "neighbours": {"Sr1 and Sr2": "8 O at 2.46 to 3.03 Å [more O from 3.48 Å]", "Sr3 and Sr4": "9 O at 2.36 to 3.08 Å [more O from 3.45 Å]", "Y": "6 O at 2.21 to 2.32 Å [YO₆ octahedron, angles 83 to 105°]", "Al1 and Al2": "4 O at 1.73 to 1.78 Å [AlO₄ tetrahedron, angles 103 to 129°]", "O1": "2 Al at 1.76 Å (179° apart) and 4 Sr (2 at 2.83, 1 at 2.84 and 1 at 2.89 Å)", "O2": "1 Al at 1.75 Å, 1 Y at 2.25 Å and 2 Sr at 2.51 and 2.54 Å", "O3": "1 Al at 1.73 Å and 3 Sr (1 at 2.36, 1 at 2.63 and 1 at 2.66 Å)", "O4, O6 and O8": "1 Al at 1.77 to 1.78 Å, 1 Y at 2.21 to 2.28 Å and 4 Sr at 2.56 to 3.03 Å", "O5": "1 Al at 1.77 Å, 1 Y at 2.32 Å and 3 Sr (1 at 2.46, 1 at 2.72 and 1 at 3.08 Å)", "O7": "1 Al at 1.76 Å, 1 Y at 2.21 Å and 4 Sr (2 at 2.53 to 2.66 and 2 at 3.04 to 3.06 Å)"}, "shortest_distances_of_other_pairs_Å": {"Sr–Al": 3.14, "Sr–Y": 3.34, "Al–Al": 3.51, "Sr–Sr": 3.58, "Y–Al": 3.66}, "lowest_mixture_of_other_formulas": [{"formula": "Sr10Al6O19", "space_group": "C2/c", "share_of_atoms": 0.471, "formation_energy_eV_per_atom": -3.199, "structure_is_from": "the Materials Project"}, {"formula": "Sr3Al4O9", "space_group": "P-1", "share_of_atoms": 0.269, "formation_energy_eV_per_atom": -3.296, "structure_is_by_analogy": true}, {"formula": "SrY2O4", "space_group": "Pnma", "share_of_atoms": 0.259, "formation_energy_eV_per_atom": -3.626, "structure_is_from": "the Materials Project"}], "energy_above_that_mixture_meV_per_atom": -9}, "notes_on_the_results": {"notes": ["Through its 8 to 9 O, each Sr shares faces with 2 to 5 Sr, 1 to 2 Y and 0 to 1 Al, edges with 0 to 4 Sr, 0 to 2 Y and 2 to 5 Al, and corners with 4 to 9 Sr and 0 to 4 Al. Through its 6 O, Y shares faces with 5 Sr, edges with 3 Sr, and corners with 6 Al. Through its 4 O, Al1 shares edges with 5 Sr, and corners with 3 Sr, 2 Y and 1 Al (Al–O–Al 179°). Through its 4 O, Al2 shares a face with 1 Sr, edges with 5 Sr, and corners with 2 Sr and 4 Y.", "The relaxed crystal is itself among the listed phases, one from the Materials Project, and the Materials Project or the COD lists a sample in its space group.", "No moments survive from a start with parallel spins.", "The band gap is indirect, from the zone-boundary point k = (0, 0, 0.5) to Γ. The least direct gap lies at Γ. Here k is in the reciprocal axes of the conventional cell."]}, "run_times": {"relaxation_and_ground_state": ["The learned potential PET-MAD, first guess at the structure, which DFT may not use (27 atoms): 11 s on 4 vCPUs (Intel Xeon).", "r²SCAN single point, 2 runs (27 atoms): 12 s (24 k-points, spin-polarised) and 13 s (120 k-points) on 16 vCPUs (AMD EPYC).", "r²SCAN relaxation (27 atoms, 24 k-points, 5 steps): 11 s on 16 vCPUs (AMD EPYC).", "r²SCAN single point with band energies, 2 runs (27 atoms, 24 k-points): 13 s (bands at 63 k-points) and 16 s (bands at 27 k-points) on 16 vCPUs (AMD EPYC).", "Together these used 18 vCPU-minutes."]}}